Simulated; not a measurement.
{"formula": "SrAg2TeO6", "space_group": "P2_1/c", "property": "altermagnetism and spin splitting", "method": {"name": "r²SCAN", "program": "dft", "known_error": "Its classing of a given order agreed with a second analysis for all 137 antiferromagnets in our tests, so it is as sure as the calculated order and structure."}, "notes": ["The values leave out spin–orbit coupling.", "The remaining notes are on the crystal's structure and ground state.", "r²SCAN can choose the wrong magnetic order, or give one to a crystal that really has none."], "caution": "The crystal's structure or ground state is in some doubt; see the notes after the results.", "values": {"is_altermagnet": false, "largest_spin_moment_within_a_sphere_μB": 0.29}, "structure": {"cell": {"a": 5.429, "b": 6.001, "c": 9.738, "beta": 120.94}, "sites": [["Ag", "4e", 0.225, 0.0715, 0.7134], ["Sr", "2a", 0, 0, 0], ["Te", "2d", 0.5, 0, 0.5], ["O", "4e", 0.1512, 0.1036, 0.2977], ["O", "4e", 0.2702, 0.6681, 0.0561], ["O", "4e", 0.452, 0.2488, 0.6091]], "relaxed_in": "r²SCAN", "starting_structure": "a calculated one from the Alexandria database"}, "ground_state": {"method": "r²SCAN", "program": "dft", "energy_above_hull_meV_per_atom": 76, "magnetic_order": "antiferromagnetic"}, "notes_on_the_results": {"notes": ["In the calculated order, spins are parallel out to 4.03 Å, and opposed in all of the Ag–Ag pairs at 4.16 Å and in all at 4.87 Å. The real crystal's pattern can be another.", "It isn't an altermagnet, since a translation takes one spin's atoms to the other's, which makes the two spins' bands the same at every k-point. None of the orders that were searched is one.", "The remaining notes are on the crystal's structure and ground state.", "In r²SCAN, a gap as narrow as this crystal's is often half the real one, or less."]}}